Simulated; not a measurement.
{"formula": "KRhF4", "space_group": "C2/c", "property": "Bader charges", "method": {"name": "r²SCAN, with Bader's analysis of the density", "program": "our DFT code", "known_error": "In our tests on over 100 crystals, our DFT code's and VASP's mean charges of an element differed by 0.01 e in the median, and by about 0.3 e at most, in perchlorates, where our DFT code's match a calculation with all the electrons."}, "notes": ["Sites are numbered by element in the order of the structure's list, and are given only where an element's atoms differ by 0.05 e or more.", "A Bader charge is not an oxidation state: in a salt it's usually smaller, and in an alloy it also counts how the atoms share the space.", "Our own script averages the atoms' charges, and gives any maximum of the density on a bond between two like atoms of a non-metal or metalloid to those atoms.", "The remaining notes are on the crystal's structure and ground state.", "In our tests on compounds of Rh, Ir, Pd, Pt or Au with oxygen or a halogen, the gap in r²SCAN was typically 30 to 50% narrower than HSE06's, which may itself be too wide."], "structure": {"cell": {"a": 13.917, "b": 5.138, "c": 5.147, "beta": 112.49}, "sites": [["K", "4e", 0, 0.2373, 0.25], ["Rh", "4c", 0.25, 0.25, 0], ["F", "8f", 0.1013, 0.3254, 0.8891], ["F", "8f", 0.2082, 0.0844, 0.6239]], "relaxed_in": "r²SCAN", "starting_structure": "a calculated one from the Open Quantum Materials Database"}, "values": {"mean_charges_e": {"K": 0.91, "Rh": 1.69, "F": -0.65}, "charges_of_unlike_sites_e": {"F1": -0.69, "F2": -0.61}, "mean_basin_volumes_Å3": {"K": 19.5, "Rh": 12.1, "F": 13.4}}, "ground_state": {"method": "r²SCAN", "program": "our DFT code", "energy_above_hull_meV_per_atom": 10, "magnetic_order": "none"}, "run_times": {"this_property": ["Our DFT code, r²SCAN single point with Bader charges (12 atoms, 200 k-points): 26 s on 4 vCPUs (Intel Xeon)."]}}